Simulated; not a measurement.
{"material": "amorphous Sc₀.₇Zr₀.₃O₁N₀.₄₃ on Ge", "family": "amorphous insulators on silicon, germanium and other cubic channels", "design": {"channel": "Ge", "host": "Sc", "guest": "Zr", "share": 0.3, "nitrogen": 0.3}, "what": "one cell of amorphous Sc₀.₇Zr₀.₃O₁N₀.₄₃", "formula": "Sc31Zr13N19O44", "method": "Quenched from the melt with the learned potential PET-MAD, which also gave the vibrations, and relaxed with its cell in r²SCAN (our DFT code). The gap with vibrations is from one snapshot, so its difference from the gap at rest is noisy. A gap is at Γ. It passes over one filled level for every 20 anions, and up to as many empty ones that are spread over fewer than ten atoms. The optical permittivity is from r²SCAN in VASP.", "check_against_measurements": {"summary": "This method failed its check, against internal photoemission from one group on 12 channels and photoemission from seven groups on silicon. Between channels, a change in the insulator's conduction edge over the channel's valence edge was 0.68 eV off (root mean square), where 0.5 was allowed and predicting no change gives 0.70. A change of insulator was 0.69 eV off for electrons, against 0.64, and 0.87 for holes, against 0.92. Without silica, both were about twice as far off as predicting no change. Against internal photoemission, the conduction edges of insulators other than silica lay 0.5 eV too low on silicon, on average, and 0.5 eV too high on germanium. Barriers for holes were 0.7 eV too high on average, and Al₂O₃'s and HfO₂'s on silicon 0.9 to 2.3 eV too high. Nine of the alloy channels weren't compared, SiGe among them. The channel's gap, which the barrier for electrons subtracts, is unchecked, as are the density, the permittivity and the bonds.", "properties": {}}, "caveats": ["By our own rule, a cell is partly crystallised if its cations' strongest Bragg peak is over half a perfect crystal's. Glassy ones have 0.15 to 0.4 of it, and some lie between.", "The hybrid's gaps of these glasses can miss those of real films by about 2 eV either way. Silica's is 9.9 eV against a measured 8.9 (Afanas'ev and Stesmans, 2000)."], "quench_ps": 14.1, "partly_crystallised": true, "density_g_cm3": 4.448, "optical_permittivity_zz": 5.398, "gap_ev": {"r2scan": 2.962, "hse06": 3.852, "dielectric_dependent_pbe0": 4.065, "dielectric_dependent_pbe0_with_vibrations": 3.92}, "cations": {"Sc": {"anions_around": 6.032, "median_bond_angstrom": 2.154}, "Zr": {"anions_around": 6.231, "median_bond_angstrom": 2.161}}, "largest_force_left_ev_angstrom": 0.062, "structure_from_learned_potential": {"lattice_angstrom": [[10.993, 0.0, 0.0], [0.0, 10.993, 0.0], [0.0, 0.0, 10.993]], "sites_fractional": [["O", 0.2594, 0.8898, 0.4254], ["O", 0.5469, 0.4351, 0.0241], ["N", 0.5686, 0.0126, 0.218], ["Zr", 0.5406, 0.7603, 0.8556], ["N", 0.9784, 0.8731, 0.2119], ["N", 0.0633, 0.3521, 0.2078], ["Zr", 0.4311, 0.1559, 0.2177], ["Zr", 0.0457, 0.6994, 0.5715], ["Sc", 0.6485, 0.0925, 0.366], ["O", 0.792, 0.1991, 0.1077], ["Sc", 0.8128, 0.813, 0.93], ["O", 0.3527, 0.5039, 0.1988], ["N", 0.0731, 0.1007, 0.1747], ["Sc", 0.9697, 0.573, 0.8732], ["Zr", 0.0425, 0.7147, 0.1393], ["O", 0.3682, 0.5891, 0.6732], ["Sc", 0.4923, 0.5918, 0.1014], ["Zr", 0.0954, 0.8357, 0.8311], ["O", 0.7085, 0.7562, 0.2713], ["O", 0.6442, 0.3125, 0.5782], ["Sc", 0.994, 0.4838, 0.3317], ["Sc", 0.3359, 0.8534, 0.0579], ["Sc", 0.5338, 0.4587, 0.6439], ["O", 0.5432, 0.2168, 0.0739], ["N", 0.9036, 0.6746, 0.0151], ["N", 0.503, 0.8186, 0.472], ["Sc", 0.8644, 0.8298, 0.3565], ["O", 0.229, 0.95, 0.9266], ["O", 0.3981, 0.3705, 0.5432], ["N", 0.6051, 0.5279, 0.2458], ["Sc", 0.1412, 0.2397, 0.3265], ["O", 0.5127, 0.125, 0.8658], ["O", 0.7367, 0.7776, 0.5441], ["O", 0.9911, 0.0275, 0.6611], ["Zr", 0.6672, 0.344, 0.1558], ["N", 0.8256, 0.0288, 0.3386], ["Sc", 0.2754, 0.5885, 0.8333], ["N", 0.447, 0.8556, 0.7209], ["O", 0.281, 0.1958, 0.8633], ["Sc", 0.2008, 0.4312, 0.1086], ["N", 0.9242, 0.5534, 0.5228], ["O", 0.9179, 0.6472, 0.2695], ["O", 0.3268, 0.2632, 0.3422], ["Sc", 0.936, 0.1235, 0.8152], ["Sc", 0.859, 0.8883, 0.6604], ["Sc", 0.3481, 0.7589, 0.5796], ["Sc", 0.637, 0.1939, 0.7172], ["N", 0.3105, 0.0153, 0.1727], ["O", 0.5113, 0.9022, 0.9837], ["O", 0.0581, 0.4341, 0.9685], ["Sc", 0.148, 0.9711, 0.5626], ["O", 0.4202, 0.5847, 0.4198], ["Sc", 0.4511, 0.4204, 0.3399], ["Sc", 0.2563, 0.4857, 0.5553], ["O", 0.3918, 0.683, 0.9499], ["O", 0.885, 0.2821, 0.4818], ["O", 0.4572, 0.0763, 0.4033], ["Zr", 0.5939, 0.6703, 0.3955], ["N", 0.6516, 0.6855, 0.0153], ["O", 0.3021, 0.2589, 0.0969], ["O", 0.6151, 0.6071, 0.7557], ["O", 0.0921, 0.0875, 0.4252], ["Sc", 0.2805, 0.6551, 0.2958], ["Sc", 0.7845, 0.6152, 0.6418], ["O", 0.2959, 0.4328, 0.9197], ["O", 0.7919, 0.4427, 0.0356], ["O", 0.699, 0.8531, 0.78], ["O", 0.0113, 0.2657, 0.7252], ["Zr", 0.9027, 0.0976, 0.4921], ["O", 0.4557, 0.7579, 0.2104], ["Sc", 0.4221, 0.9115, 0.3303], ["Zr", 0.7753, 0.6012, 0.1525], ["O", 0.7604, 0.9429, 0.0499], ["O", 0.1206, 0.3836, 0.4633], ["Zr", 0.1415, 0.9489, 0.2722], ["O", 0.7604, 0.1495, 0.8515], ["N", 0.7449, 0.0395, 0.5844], ["O", 0.1318, 0.5708, 0.2257], ["Zr", 0.5946, 0.9108, 0.6102], ["Sc", 0.6755, 0.4854, 0.8852], ["O", 0.0423, 0.1961, 0.9499], ["N", 0.2116, 0.7911, 0.1814], ["Sc", 0.989, 0.3928, 0.5987], ["N", 0.1849, 0.8116, 0.6747], ["Sc", 0.6493, 0.0847, 0.9917], ["O", 0.6557, 0.5401, 0.5143], ["O", 0.8343, 0.4907, 0.7768], ["O", 0.1999, 0.6419, 0.4733], ["O", 0.2694, 0.0914, 0.6295], ["O", 0.1404, 0.4836, 0.7104], ["Sc", 0.3748, 0.0342, 0.7744], ["Sc", 0.1424, 0.3233, 0.8381], ["Sc", 0.7317, 0.3816, 0.4343], ["Sc", 0.3873, 0.1837, 0.5276], ["O", 0.945, 0.9403, 0.8762], ["Sc", 0.9443, 0.3157, 0.0741], ["N", 0.9427, 0.7267, 0.7404], ["Zr", 0.4403, 0.2962, 0.9272], ["O", 0.1365, 0.6819, 0.923], ["N", 0.984, 0.8551, 0.4977], ["O", 0.5046, 0.0868, 0.6387], ["Zr", 0.198, 0.1125, 0.0382], ["Sc", 0.6159, 0.8529, 0.1357], ["O", 0.8229, 0.4231, 0.2662], ["Sc", 0.8896, 0.038, 0.1647], ["N", 0.5963, 0.278, 0.319], ["N", 0.5561, 0.36, 0.7978]]}, "structure_after_r2scan": {"lattice_angstrom": [[11.036, 0.083, 0.295], [0.083, 11.03, -0.238], [0.295, -0.238, 10.899]], "sites_fractional": [["O", 0.2521, 0.8768, 0.4144], ["O", 0.5505, 0.4316, 0.0135], ["N", 0.5653, 0.018, 0.2192], ["Zr", 0.5452, 0.758, 0.856], ["N", 0.9732, 0.8687, 0.2132], ["N", 0.0745, 0.3497, 0.2244], ["Zr", 0.4305, 0.1636, 0.2134], ["Zr", 0.0438, 0.7109, 0.5724], ["Sc", 0.6354, 0.1027, 0.3712], ["O", 0.7996, 0.197, 0.1019], ["Sc", 0.817, 0.8002, 0.9238], ["O", 0.3558, 0.517, 0.2027], ["N", 0.0628, 0.0943, 0.168], ["Sc", 0.9822, 0.5661, 0.8689], ["Zr", 0.0434, 0.7084, 0.1383], ["O", 0.3652, 0.5896, 0.6805], ["Sc", 0.4959, 0.5941, 0.0997], ["Zr", 0.1005, 0.8407, 0.8377], ["O", 0.706, 0.7615, 0.2653], ["O", 0.6161, 0.2454, 0.531], ["Sc", 0.9867, 0.4906, 0.3387], ["Sc", 0.3402, 0.8552, 0.0606], ["Sc", 0.5197, 0.4719, 0.6464], ["O", 0.5488, 0.2131, 0.0623], ["N", 0.9086, 0.6747, 0.0119], ["N", 0.5035, 0.8295, 0.4656], ["Sc", 0.8552, 0.8299, 0.36], ["O", 0.2355, 0.9512, 0.9249], ["O", 0.3931, 0.3809, 0.544], ["N", 0.6096, 0.5316, 0.2382], ["Sc", 0.1482, 0.2488, 0.3482], ["O", 0.5149, 0.117, 0.8547], ["O", 0.7248, 0.7545, 0.523], ["O", 0.9907, 0.0501, 0.6594], ["Zr", 0.67, 0.3392, 0.1411], ["N", 0.814, 0.0332, 0.3417], ["Sc", 0.2798, 0.5866, 0.8481], ["N", 0.4509, 0.8432, 0.7228], ["O", 0.2874, 0.1945, 0.8584], ["Sc", 0.2084, 0.4307, 0.1242], ["N", 0.9321, 0.5606, 0.5241], ["O", 0.9077, 0.641, 0.2654], ["O", 0.3248, 0.2895, 0.3302], ["Sc", 0.9389, 0.1377, 0.8266], ["Sc", 0.8696, 0.9084, 0.6807], ["Sc", 0.3514, 0.7539, 0.5774], ["Sc", 0.6414, 0.1738, 0.7041], ["N", 0.3062, 0.0199, 0.1733], ["O", 0.5207, 0.9051, 0.9822], ["O", 0.0648, 0.4412, 0.99], ["Sc", 0.1515, 0.9825, 0.5613], ["O", 0.4265, 0.603, 0.4265], ["Sc", 0.4499, 0.4325, 0.3398], ["Sc", 0.2415, 0.4841, 0.5699], ["O", 0.3984, 0.6823, 0.9542], ["O", 0.8677, 0.2808, 0.5081], ["O", 0.4354, 0.093, 0.3972], ["Zr", 0.6013, 0.671, 0.3972], ["N", 0.6568, 0.6836, 0.0088], ["O", 0.3103, 0.2581, 0.0902], ["O", 0.6167, 0.598, 0.7554], ["O", 0.0887, 0.0866, 0.4231], ["Sc", 0.2764, 0.6715, 0.3003], ["Sc", 0.7862, 0.6213, 0.6403], ["O", 0.3034, 0.4303, 0.9234], ["O", 0.7961, 0.4402, 0.0274], ["O", 0.706, 0.838, 0.774], ["O", 0.0109, 0.2818, 0.7445], ["Zr", 0.8969, 0.0955, 0.4938], ["O", 0.4502, 0.7691, 0.2024], ["Sc", 0.4179, 0.9206, 0.3328], ["Zr", 0.7741, 0.6021, 0.1412], ["O", 0.7615, 0.9387, 0.0436], ["O", 0.1142, 0.3772, 0.4864], ["Zr", 0.1335, 0.9519, 0.2661], ["O", 0.7588, 0.1461, 0.845], ["N", 0.749, 0.0248, 0.5968], ["O", 0.1305, 0.5774, 0.2406], ["Zr", 0.5998, 0.8975, 0.6093], ["Sc", 0.6809, 0.4739, 0.8732], ["O", 0.0515, 0.203, 0.9572], ["N", 0.2077, 0.7894, 0.1721], ["Sc", 0.9685, 0.396, 0.6163], ["N", 0.1832, 0.8273, 0.6719], ["Sc", 0.6447, 0.0709, 0.9786], ["O", 0.6513, 0.5171, 0.5119], ["O", 0.8443, 0.4882, 0.7632], ["O", 0.2028, 0.6369, 0.4844], ["O", 0.2764, 0.0935, 0.6256], ["O", 0.1373, 0.4914, 0.7349], ["Sc", 0.3712, 0.0285, 0.769], ["Sc", 0.1482, 0.3259, 0.8497], ["Sc", 0.7208, 0.3624, 0.4253], ["Sc", 0.4121, 0.1945, 0.5434], ["O", 0.9462, 0.9472, 0.8677], ["Sc", 0.9508, 0.3161, 0.0973], ["N", 0.9433, 0.728, 0.7453], ["Zr", 0.4454, 0.291, 0.9209], ["O", 0.138, 0.6872, 0.9252], ["N", 0.9723, 0.8615, 0.5037], ["O", 0.5064, 0.0663, 0.6334], ["Zr", 0.2011, 0.1139, 0.0396], ["Sc", 0.6172, 0.8558, 0.1362], ["O", 0.8287, 0.4019, 0.2649], ["Sc", 0.883, 0.0332, 0.1616], ["N", 0.5854, 0.2849, 0.3021], ["N", 0.5623, 0.3513, 0.7769]]}, "run_times": ["r²SCAN and HSE06 on the channel's crystal in our DFT code (8 atoms): 44 s on 16 vCPUs (Intel Xeon).", "melt, quench and vibrations of the glass with PET-MAD, 6 runs (107 atoms): 823 to 3,523 s each on 4 vCPUs (AMD EPYC, Intel Xeon).", "r²SCAN relaxation of the glass in our DFT code, 6 runs (107 atoms): 228 to 383 s each on 16 vCPUs (AMD EPYC, Intel Xeon).", "levels of the glass in our DFT code, once with HSE06 and twice with dielectric-dependent PBE0, 6 runs (107 atoms): 353 to 442 s each on 16 vCPUs (AMD EPYC, Intel Xeon).", "melt and quench of the insulator on the channel with PET-MAD, 10 runs (231 atoms): 633 to 2,137 s each on 16 vCPUs (AMD EPYC, Intel Xeon).", "r²SCAN relaxation of the stack in our DFT code, 10 runs (231 atoms): 334 to 1,111 s each on 16 vCPUs (AMD EPYC, Intel Xeon)."]}